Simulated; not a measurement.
{"formula": "Ag2Zn8Ga", "space_group": "C2/m", "property": "plasma frequency and Fermi velocity", "method": {"name": "r²SCAN", "program": "The DFT code and BoltzTraP2 26.3.1", "known_error": "In our tests on 28 metals, its plasma frequencies missed the measured ones by 13% in the median and were mostly too high, most of all in the magnets Fe and FeSn, at 1.7 and 2.6 times the measured."}, "notes": ["BoltzTraP2 interpolated the bands from 7491 irreducible k-points. The sums over the Fermi surface are at 300 K, without spin–orbit coupling. The plasma frequency is Drude's, unscreened. All electrons are taken to have one mean free path λ, which isn't calculated. Correlations that make electrons heavier are left out."], "values": {"plasma_frequency_eV": 8.47, "rms_fermi_velocity_1e5_m_per_s": 12.4, "resistivity_times_mean_free_path_1e-16_ohm_m2": 8.98, "lowest_plasma_frequency_eV": 7.15, "highest_plasma_frequency_eV": 9.21, "resistivity_times_mean_free_path_along_best_axis_1e-16_ohm_m2": 7.58, "resistivity_times_mean_free_path_along_worst_axis_1e-16_ohm_m2": 12.3}, "structure": {"cell": {"a": 13.733, "b": 3.87, "c": 6.375, "beta": 101.52}, "sites": [["Ag", "4i", 0.275, 0, 0.3508], ["Zn", "4i", 0.0899, 0, 0.4623], ["Zn", "4i", 0.1799, 0, 0.9168], ["Zn", "4i", 0.3622, 0, 0.8101], ["Zn", "4i", 0.4606, 0, 0.2759], ["Ga", "2a", 0, 0, 0]], "relaxed_in": "r²SCAN", "starting_structure": "a calculated one from the Alexandria database"}, "ground_state": {"method": "r²SCAN", "program": "dft", "energy_above_hull_meV_per_atom": 57, "magnetic_order": "none"}, "notes_on_the_results": {"notes": ["The plasma frequency is 9.21 eV at 7° from the normal to the ab plane, 8.90 along b and 7.15 at 7° from a, with a root mean square of 8.47. On their own k-mesh, these sums have 0.27 states per eV and atom at the Fermi level.", "The resistivity times λ is 7.58 × 10⁻¹⁶ Ω m² at 6° from the normal to the ab plane, 8.27 along b and 12.3 at 6° from a, with a harmonic mean of 8.98."]}, "run_times": {"this_property": ["r²SCAN single point with band energies, 15 runs (11 atoms, 270 k-points): from 12 s (bands at 148 k-points) to 48 s (bands at 1,249 k-points) on 16 vCPUs (AMD EPYC), summing to 7.1 min.", "BoltzTraP2, band interpolation and Boltzmann transport, 4 runs (11 atoms, 7 bands): from 9 s (148 irreducible k-points) to 42 s (2,646 irreducible k-points) on 4 vCPUs (AMD EPYC), summing to 79 s.", "BoltzTraP2, band interpolation and Boltzmann transport (11 atoms, 7 bands, 7,491 irreducible k-points): 2.5 min on 32 vCPUs (AMD EPYC).", "Together these used 3.3 vCPU-hours."]}}